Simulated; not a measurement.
{"title": "SnCl₄(g) + H* → SnCl₃* + HCl(g), at a surface Si atom on H-covered Si(110)", "sort": "exchange with a surface group", "process": "epitaxy on Si from the vapour, or its doping, pretreatment or contamination", "equation": "SnCl₄(g) + H* → SnCl₃* + HCl(g)", "surface": "H-covered Si(110): unreconstructed. Each dangling bond bears H. The site is a surface Si atom. In the equation, * marks a group on the surface.", "molecules": ["tin tetrachloride"], "series": [{"series": "exchange with a surface group, as the reaction changes (crystal: Si; face: (110); cover of the other sites: H; at a surface Si atom)", "what_changes": "the reaction", "here": "SnCl₄(g) + H* → SnCl₃* + HCl(g)"}, {"series": "exchange with a surface group, as the face changes (reaction: SnCl₄(g) + H* → SnCl₃* + HCl(g); crystal: Si; cover of the other sites: H)", "what_changes": "the face", "here": "(110), at a surface Si atom"}, {"series": "exchange with a surface group, as the crystal changes (reaction: SnCl₄(g) + H* → SnCl₃* + HCl(g); face: (110); cover of the other sites: H)", "what_changes": "the crystal", "here": "Si, at a surface Si atom"}], "method": {"slab": "The slab has 5 atomic layers, and was built at the bulk's r²SCAN+rVV10 lattice constants. Its lowest layer is held, as is the underside's ending of H. The top's reconstruction and cover were chosen, and weren't tested against others. For this record DFT relaxed all but the 24 held atoms of the slab's 84 (Si₆₀H₂₄), in a periodic cell of 11.53 by 10.87 Å at 90° (1.25 nm²) that is 27.5 Å high.", "dft": "Plane-wave PAW DFT in our DFT code, with a cutoff of 510 eV (around which the plane waves fade out), a 2×2 mesh of k-points shifted from Γ by 0.5 and 0.5 of a step, Gaussian smearing of 0.02 eV and a dipole correction. Each gas is one molecule in a box, at the same cutoff. Structures were converged on r²SCAN+rVV10's own forces, to 0.03 eV/Å unless a doubt says otherwise, by our optimiser, in which a learned potential only chooses the next point. Each energy is then a single point with a search for lower electronic states, magnetic ones included. The values in HSE06-D3(BJ), rev-vdW-DF2 and RPBE are such single points on r²SCAN+rVV10's structures, and not those methods' own minima or saddles. RPBE has no dispersion term, so can put a state that dispersion binds, as it does a large adsorbed molecule, far too high.", "search": "Paths were searched with the potential PET-MAD (PET-MAD-S 1.6, learned from r²SCAN without spin), with D3(BJ) added. From 1 choice of reacting atoms it relaxed 97 poses with the bonds half made, tried to climb from 3 of them to saddles, and drove the bonds from 10 other starts, and found 13 paths, repeats included. 2 of the lowest paths were then tried in DFT. The record gives one that runs downhill from the gas if there is one, and otherwise the lowest, preferring those without side reactions. Each saddle has a negative curvature in DFT, and was followed down on both sides. A lower path, or another reaction altogether, may exist. Any barrier between the gas and the path's start wasn't searched for in DFT.", "clusters": "A value “on a cluster” is the slab's in HSE06-D3(BJ), plus the named method's less HSE06-D3(BJ)'s on H10Cl4Si4Sn, which is cut from each structure around the reacting atoms, with H on its 7 cut bonds. A gas is its own cluster. Those runs are our DFT code's, all-electron and scalar-relativistic, with the functionals in x2c-TZVPPall with added diffuse functions, and with no counterpoise correction. CCSD(T) is on restricted Hartree–Fock orbitals, with a frozen core and frozen natural orbitals, in x2c-TZVPPall, and MP2 adds the step to x2c-QZVPPall with diffuse functions, without extrapolating. Whatever the cluster leaves out, such as most of a molecule's binding by dispersion, stays the hybrid's. As a test of the cut, the change from r²SCAN+rVV10 to HSE06-D3(BJ) in the barrier differs by 0.08 eV between cluster and slab, or 4% of that value.", "zero_point_terms": "They are harmonic, from the vibrations of 12 atoms at and around the reacting bonds, with all the others held. Each is for r²SCAN+rVV10's own states, and needn't suit a method whose value is between others.", "warnings": "The optimiser's points go through the program's interface for dynamics, which can warn of a trajectory's energy whenever the search jumps to an unrelated structure. A real change of electronic state at a given structure shows against its single point, and is then listed as a doubt."}, "known_errors": ["This sort of step hasn't been checked against measurements. Where 17 of our saddles' energies from the gas were set against experiments, mostly for small molecules on silicon and metals, r²SCAN+rVV10 was off by 0.38 eV on average (70% of their mean size), and too low in 16. On the same structures the error was 0.30 eV (55%) in rev-vdW-DF2, 0.28 eV (51%) in RPBE.", "In 94 random steps of this kind, a second search with two to four times the tries found a path more than 0.1 eV lower, or one with no barrier, in 6, where barriers averaged 1.0 eV. Six slower ones hadn't ended, and neither search can find a mechanism that wasn't among its routes.", "On our structures, mostly of non-metals, VASP's single points repeated 133 of r²SCAN+rVV10's barriers to 0.008 eV on average (1% of their mean size), and 159 reaction energies to 0.012 eV (1%). A finer k-mesh moved such values by under 0.01 eV on average (under 1%), and by 0.17 eV at most.", "Energies are electronic ones, extrapolated to no smearing, with no zero-point, thermal or entropy terms and no spin–orbit coupling. They hold for this slab and coverage, and the slab's size wasn't varied for this case."], "reacting_bonds": {"site_and_mechanism": "the two bonds swap partners", "bonds_to_form": ["Sn85–Si5", "Cl86–H83"], "bonds_to_break": ["Sn85–Cl86", "Si5–H83"]}, "outcome": "One saddle was found on the path.", "values": [{"quantity": "barrier", "definition": "The energy of the saddle less that of the adsorbed complex. The path itself starts 0.09 eV above the latter, and no barrier between those two was calculated.", "eV": {"r²SCAN+rVV10": 1.81, "CCSD(T) on a cluster": 2.19, "HSE06-D3(BJ)": 1.84, "rev-vdW-DF2": 1.69, "RPBE": 2.22, "ωB97M-V on a cluster": 2.2}, "agreement": "The slab's 3 methods with dispersion span 0.15 eV, or 8% of r²SCAN+rVV10's value.", "zero_point_term_to_add_eV": {"r²SCAN+rVV10": -0.11}}, {"quantity": "saddle's energy from the gas", "definition": "The energy of the saddle less that of the reactants apart. It's negative where the saddle lies below the gas's level.", "eV": {"r²SCAN+rVV10": 1.49, "CCSD(T) on a cluster": 1.77, "HSE06-D3(BJ)": 1.36, "rev-vdW-DF2": 1.36, "RPBE": 2.41, "ωB97M-V on a cluster": 1.76}, "agreement": "The slab's 3 methods with dispersion agree on the sign, and span 0.13 eV, or 9% of r²SCAN+rVV10's value. RPBE, without dispersion, has the same sign as r²SCAN+rVV10.", "zero_point_term_to_add_eV": {"r²SCAN+rVV10": -0.1}}, {"quantity": "reverse barrier", "definition": "The energy of the saddle less that of the path's end.", "eV": {"r²SCAN+rVV10": 1.79, "CCSD(T) on a cluster": 2.22, "HSE06-D3(BJ)": 1.97, "rev-vdW-DF2": 1.76, "RPBE": 1.99, "ωB97M-V on a cluster": 2.19}, "agreement": "The slab's 3 methods with dispersion span 0.21 eV, or 12% of r²SCAN+rVV10's value.", "zero_point_term_to_add_eV": {"r²SCAN+rVV10": -0.1}}, {"quantity": "largest rise", "definition": "Each method's own largest rise from one state to a later one, between the reactants and the products, among the states that it calculated. In r²SCAN+rVV10 it's from the adsorbed complex to the saddle.", "eV": {"r²SCAN+rVV10": 1.81, "CCSD(T) on a cluster": 2.19, "HSE06-D3(BJ)": 1.84, "rev-vdW-DF2": 1.69, "RPBE": 2.41, "ωB97M-V on a cluster": 2.2}, "agreement": "The slab's 3 methods with dispersion span 0.15 eV, or 8% of r²SCAN+rVV10's value.", "zero_point_term_to_add_eV": {"r²SCAN+rVV10": -0.11}}, {"quantity": "adsorption energy", "definition": "The energy of the adsorbed complex less that of the reactants apart. It's negative where the gas binds, before it reacts. Only places near the reacting sites were searched.", "eV": {"r²SCAN+rVV10": -0.33, "CCSD(T) on a cluster": -0.42, "HSE06-D3(BJ)": -0.48, "rev-vdW-DF2": -0.33, "RPBE": 0.19, "ωB97M-V on a cluster": -0.44}, "agreement": "The slab's 3 methods with dispersion agree on the sign, and span 0.15 eV, or 45% of r²SCAN+rVV10's value. RPBE, without dispersion, has the opposite sign to r²SCAN+rVV10.", "zero_point_term_to_add_eV": {"r²SCAN+rVV10": 0.01}}, {"quantity": "reaction energy", "definition": "The energy of the products apart less that of the reactants apart. It's negative where the step releases energy. The surface after was relaxed from this path's end, and may not be in its lowest form.", "eV": {"r²SCAN+rVV10": -0.03, "CCSD(T) on a cluster": -0.2, "HSE06-D3(BJ)": -0.33, "rev-vdW-DF2": -0.14, "RPBE": 0.4, "ωB97M-V on a cluster": -0.18}, "agreement": "The slab's 3 methods with dispersion agree on the sign, and span 0.30 eV.", "zero_point_term_to_add_eV": {"r²SCAN+rVV10": -0.04}}, {"quantity": "reaction energy to the lowest product found", "definition": "The same equation's energy, to the lowest product of a separate search over sites and conformers, which a learned potential proposed and DFT relaxed. No path to that product was calculated. This case's series take this value. In it Si5 is bonded to Si3, Si2, Si17 and Sn85; Sn85 is bonded to Cl87, Cl89, Cl88 and Si5.", "eV": {"r²SCAN+rVV10": -0.11, "HSE06-D3(BJ)": -0.39, "rev-vdW-DF2": -0.2, "RPBE": 0.41}, "agreement": "The slab's 3 methods with dispersion agree on the sign, and span 0.28 eV, or 255% of r²SCAN+rVV10's value. RPBE, without dispersion, has the opposite sign to r²SCAN+rVV10."}, {"quantity": "reaction energy before anything leaves", "definition": "The energy of the path's end less that of the reactants apart.", "eV": {"r²SCAN+rVV10": -0.3, "CCSD(T) on a cluster": -0.45, "HSE06-D3(BJ)": -0.61, "rev-vdW-DF2": -0.4, "RPBE": 0.42, "ωB97M-V on a cluster": -0.43}, "agreement": "The slab's 3 methods with dispersion agree on the sign, and span 0.31 eV, or 103% of r²SCAN+rVV10's value. RPBE, without dispersion, has the opposite sign to r²SCAN+rVV10.", "zero_point_term_to_add_eV": {"r²SCAN+rVV10": 0.0}}, {"quantity": "desorption energy of what leaves", "definition": "The energy of the products apart less that of the path's end. It includes the surface's relaxation afterwards, and no barrier to it was searched for.", "eV": {"r²SCAN+rVV10": 0.27, "CCSD(T) on a cluster": 0.25, "HSE06-D3(BJ)": 0.28, "rev-vdW-DF2": 0.26, "RPBE": -0.03, "ωB97M-V on a cluster": 0.25}, "agreement": "The slab's 3 methods with dispersion agree on the sign, and span 0.02 eV, or 7% of r²SCAN+rVV10's value.", "zero_point_term_to_add_eV": {"r²SCAN+rVV10": -0.04}}], "rate_constants": {"about": "log₁₀ of rates in s⁻¹ over one saddle at one site, by harmonic transition-state theory. Each takes its method's energies, and r²SCAN+rVV10's quantum vibrations of the atoms that the zero-point terms cover, with those under 50 cm⁻¹ raised to that. The spread is that of the methods with dispersion. It isn't the whole error, since tunnelling, other paths, anharmonic motion and the other atoms' entropy are left out. None is given where a barrier is too low for the theory, or from a molecule that the method binds by under 3kT. They haven't been checked against measurements, and aren't rates of growth or etching.", "tables": [{"of": "From the gas over the saddle. It's for a free site and an ideal gas at 1 Torr, and holds while adsorbed molecules mostly desorb again. None is given where they would mostly fill the site.", "rates": [{"celsius": 400, "log10_per_second": {"r²SCAN+rVV10": -9.2, "CCSD(T) on a cluster": -11.3, "HSE06-D3(BJ)": -8.2, "rev-vdW-DF2": -8.2, "RPBE": -16.1, "ωB97M-V on a cluster": -11.2}, "spread_in_decades": 3.1}, {"celsius": 600, "log10_per_second": {"r²SCAN+rVV10": -6.5, "CCSD(T) on a cluster": -8.1, "HSE06-D3(BJ)": -5.8, "rev-vdW-DF2": -5.8, "RPBE": -11.8, "ωB97M-V on a cluster": -8.1}, "spread_in_decades": 2.3}, {"celsius": 800, "log10_per_second": {"r²SCAN+rVV10": -4.8, "CCSD(T) on a cluster": -6.1, "HSE06-D3(BJ)": -4.2, "rev-vdW-DF2": -4.2, "RPBE": -9.1, "ωB97M-V on a cluster": -6.1}, "spread_in_decades": 1.9}, {"celsius": 1000, "log10_per_second": {"r²SCAN+rVV10": -3.6, "CCSD(T) on a cluster": -4.7, "HSE06-D3(BJ)": -3.1, "rev-vdW-DF2": -3.1, "RPBE": -7.2, "ωB97M-V on a cluster": -4.7}, "spread_in_decades": 1.6}]}, {"of": "From the adsorbed complex over the saddle. The molecule can desorb instead, so this doesn't rank gases by how readily they react.", "rates": [{"celsius": 400, "log10_per_second": {"r²SCAN+rVV10": 0.0, "CCSD(T) on a cluster": -2.9, "HSE06-D3(BJ)": -0.2, "rev-vdW-DF2": 0.9, "RPBE": null, "ωB97M-V on a cluster": -2.9}, "spread_in_decades": 3.8}, {"celsius": 600, "log10_per_second": {"r²SCAN+rVV10": 3.0, "CCSD(T) on a cluster": 0.8, "HSE06-D3(BJ)": 2.8, "rev-vdW-DF2": 3.7, "RPBE": null, "ωB97M-V on a cluster": 0.7}, "spread_in_decades": 3.0}, {"celsius": 800, "log10_per_second": {"r²SCAN+rVV10": 4.9, "CCSD(T) on a cluster": 3.1, "HSE06-D3(BJ)": 4.7, "rev-vdW-DF2": 5.4, "RPBE": null, "ωB97M-V on a cluster": 3.0}, "spread_in_decades": 2.4}, {"celsius": 1000, "log10_per_second": {"r²SCAN+rVV10": null, "CCSD(T) on a cluster": 4.7, "HSE06-D3(BJ)": 6.0, "rev-vdW-DF2": null, "RPBE": null, "ωB97M-V on a cluster": 4.6}}]}, {"of": "Backwards from the path's end over the saddle. The molecule can desorb instead, so this doesn't rank gases by how readily they react.", "rates": [{"celsius": 400, "log10_per_second": {"r²SCAN+rVV10": -0.9, "CCSD(T) on a cluster": -4.1, "HSE06-D3(BJ)": -2.3, "rev-vdW-DF2": -0.7, "RPBE": null, "ωB97M-V on a cluster": -3.9}, "spread_in_decades": 3.4}, {"celsius": 600, "log10_per_second": {"r²SCAN+rVV10": 2.0, "CCSD(T) on a cluster": null, "HSE06-D3(BJ)": 1.0, "rev-vdW-DF2": 2.2, "RPBE": null, "ωB97M-V on a cluster": null}}]}]}, "states": {"about": "All of these are r²SCAN+rVV10's, unless a key names another method. An atom's number is its place in the cell, and a bonded neighbour is any atom within about 1.3 times the sum of the covalent radii, which at a saddle can be a mere contact. Energies count from the surface before the step, with any arriving gas far away. An imaginary wavenumber is from DFT's curvature along a direction that the optimiser's model gave, so its size is a lower limit. Stiff vibrations are the harmonic ones above 1300 cm⁻¹, of the atoms around the reacting bonds alone. Bader's charges are left out where their basins were doubtful, and on a slab with covalent bonds between like atoms, where their signs can mislead. Löwdin's are on another scale, and are too positive by the electrons that their orbitals miss, as their mean shows. A slab's gap and edges are those of the whole thin slab at its k-points, surface states and underside included, so they aren't the material's own. Those points omit Γ, so they can overstate even the slab's gap, and serve only to compare states. Where a molecule has no bound empty level, its LUMO is a state of its box. The dipole is the whole cell's, and is positive where its positive end is on top.", "in_order": [{"state": "the surface before the step", "is": "a minimum", "lengths_Å": {"Si5–H83": 1.5}, "stiff_vibrations_per_cm": [2146, 2147, 2152], "bonded_neighbours_Å": {"Si5": "H83 1.50, Si2 2.34, Si3 2.34, Si17 2.35", "H83": "Si5 1.50"}, "loewdin_charges_e": {"Si5": 0.14, "H83": -0.05, "mean of all atoms": 0.04}, "gap_eV": {"r²SCAN+rVV10": 2.07, "HSE06-D3(BJ)": 2.5}, "band_edges_from_the_vacuum_eV": {"r²SCAN+rVV10": {"highest_filled": -5.29, "lowest_empty": -3.23}, "HSE06-D3(BJ)": {"highest_filled": -5.52, "lowest_empty": -3.02}}, "dipole_e_Å": 0.0}, {"state": "the arriving gas", "is": "a molecule of SnCl₄", "lengths_Å": {"Sn85–Cl86": 2.29}, "bonded_neighbours_Å": {"Sn85": "Cl86 2.29, Cl89 2.30, Cl87 2.30, Cl88 2.30", "Cl86": "Sn85 2.29"}, "loewdin_charges_e": {"Sn85": 1.33, "Cl86": -0.27, "mean of all atoms": 0.05}, "homo_lumo_gap_eV": {"r²SCAN+rVV10": 4.75, "HSE06-D3(BJ)": 5.72}}, {"state": "the adsorbed complex", "is": "a minimum off the path, the lowest that was found with the gas whole, which may lie at another site", "energy_eV": -0.33, "lengths_Å": {"Sn85–Cl86": 2.3, "Sn85–H83": 3.28, "Cl86–H79": 3.12}, "stiff_vibrations_per_cm": [2145, 2158, 2161], "bonded_neighbours_Å": {"H79": "Si9 1.49", "H83": "Si5 1.50", "Sn85": "Cl87 2.30, Cl86 2.30, Cl88 2.30, Cl89 2.30", "Cl86": "Sn85 2.30"}, "loewdin_charges_e": {"H79": -0.05, "H83": -0.07, "Sn85": 1.31, "Cl86": -0.26, "mean of all atoms": 0.04}, "gap_eV": {"r²SCAN+rVV10": 1.34, "HSE06-D3(BJ)": 1.88}, "dipole_e_Å": -0.02}, {"state": "the path's start", "is": "a minimum", "energy_eV": -0.24, "lengths_Å": {"Sn85–Si5": 5.03, "Cl86–H83": 3.04, "Sn85–Cl86": 2.3, "Si5–H83": 1.49}}, {"state": "the saddle", "is": "a saddle", "energy_eV": 1.49, "lengths_Å": {"Sn85–Si5": 2.81, "Cl86–H83": 1.72, "Sn85–Cl86": 2.63, "Si5–H83": 1.79}, "angles_deg": {"Cl86–Sn85–Si5": 80, "H83–Si5–Sn85": 52, "Sn85–Cl86–H83": 56, "Si5–H83–Cl86": 172}, "imaginary_wavenumber_per_cm": 935, "stiff_vibrations_per_cm": [2188, 2188], "bonded_neighbours_Å": {"Si5": "H83 1.79, Si2 2.35, Si3 2.35, Si17 2.44, Sn85 2.81", "H83": "Si5 1.79", "Sn85": "Cl88 2.32, Cl89 2.32, Cl87 2.37, Cl86 2.63, Si5 2.81", "Cl86": "Sn85 2.63"}, "loewdin_charges_e": {"Si5": -0.07, "H83": 0.1, "Sn85": 1.17, "Cl86": -0.3, "mean of all atoms": 0.04}, "gap_eV": {"r²SCAN+rVV10": 0.96, "HSE06-D3(BJ)": 1.39}, "dipole_e_Å": -0.62}, {"state": "the path's end", "is": "a minimum", "energy_eV": -0.3, "lengths_Å": {"Sn85–Si5": 2.61, "Cl86–H83": 1.29, "Sn85–Cl86": 4.55, "Si5–H83": 5.46}, "stiff_vibrations_per_cm": [2174, 2177, 2760], "bonded_neighbours_Å": {"Si5": "Si3 2.35, Si2 2.35, Si17 2.37, Sn85 2.61", "H83": "Cl86 1.29", "Sn85": "Cl89 2.33, Cl87 2.34, Cl88 2.36, Si5 2.61", "Cl86": "H83 1.29"}, "loewdin_charges_e": {"Si5": -0.03, "H83": 0.25, "Sn85": 0.99, "Cl86": -0.21, "mean of all atoms": 0.04}, "gap_eV": {"r²SCAN+rVV10": 2.02, "HSE06-D3(BJ)": 2.46}, "dipole_e_Å": -0.69}, {"state": "the surface after the step", "is": "a minimum", "lengths_Å": {"Sn85–Si5": 2.61}, "stiff_vibrations_per_cm": [2174, 2178], "bonded_neighbours_Å": {"Si5": "Si2 2.35, Si3 2.35, Si17 2.37, Sn85 2.61", "Sn85": "Cl89 2.34, Cl88 2.34, Cl87 2.35, Si5 2.61"}, "loewdin_charges_e": {"Si5": -0.03, "Sn85": 1.0, "mean of all atoms": 0.04}, "gap_eV": {"r²SCAN+rVV10": 2.04, "HSE06-D3(BJ)": 2.48}, "band_edges_from_the_vacuum_eV": {"r²SCAN+rVV10": {"highest_filled": -6.25, "lowest_empty": -4.21}, "HSE06-D3(BJ)": {"highest_filled": -6.5, "lowest_empty": -4.03}}, "dipole_e_Å": -0.67}, {"state": "the leaving gas", "is": "a molecule of HCl", "lengths_Å": {"Cl86–H83": 1.28}, "stiff_vibrations_per_cm": [2973], "bonded_neighbours_Å": {"H83": "Cl86 1.28", "Cl86": "H83 1.28"}, "loewdin_charges_e": {"H83": 0.28, "Cl86": -0.19, "mean of all atoms": 0.05}, "homo_lumo_gap_eV": {"r²SCAN+rVV10": 7.77, "HSE06-D3(BJ)": 8.29}}]}, "structures": {"about": "Positions in Å of the reacting groups and the atoms that hold them, with the vacuum along +z. The slab is periodic in its plane, so two bonded atoms may be printed a cell apart. The minima and saddles are r²SCAN+rVV10's.", "the path's start": "Si2 3.84 1.37 14.88; Si3 7.69 1.37 14.88; Si5 5.77 2.71 14.87; Si17 5.77 4.07 12.96; H83 5.76 3.62 16.06; Sn85 5.70 3.47 19.84; Cl86 5.79 5.36 18.55; Cl87 5.77 1.58 18.53; Cl88 7.50 3.45 21.27; Cl89 3.75 3.47 21.04", "the saddle": "Si2 3.78 1.32 14.86; Si3 7.75 1.32 14.86; Si5 5.76 2.57 14.97; Si17 5.77 4.09 13.06; H83 5.77 3.94 16.12; Sn85 5.76 2.49 17.78; Cl86 5.76 5.09 17.40; Cl87 5.76 0.13 17.97; Cl88 7.83 2.78 18.81; Cl89 3.70 2.78 18.80", "the path's end": "Si2 3.81 1.32 14.85; Si3 7.72 1.32 14.86; Si5 5.77 2.61 14.84; Si17 5.77 4.11 13.01; H83 6.80 6.39 18.65; Sn85 5.75 3.25 17.37; Cl86 6.39 7.61 18.53; Cl87 5.73 1.16 18.42; Cl88 7.64 4.24 18.38; Cl89 3.97 4.37 18.40"}, "run_times": ["relaxations with the learned potential PET-MAD and D3(BJ) (84 atoms): 15 s on 8 vCPUs (Intel Xeon).", "search for the step's paths with the learned potential PET-MAD and D3(BJ) (89 atoms): 782 s on 16 vCPUs (AMD EPYC).", "r²SCAN+rVV10 relaxation in our DFT code, with the learned potential PET-MAD choosing the steps, 7 runs (84 to 89 atoms): 30 to 148 s each on 16 vCPUs (AMD EPYC, Intel Xeon).", "r²SCAN+rVV10 single point in our DFT code, with a search for lower electronic states, 10 runs (84 to 89 atoms): 48 to 123 s each on 16 vCPUs (AMD EPYC, AMD EPYC 9755, Intel Xeon).", "r²SCAN+rVV10 relaxation of a molecule in our DFT code, with the learned potential PET-MAD choosing the steps, 2 runs (2 to 5 atoms): 12 s each on 8 vCPUs (AMD EPYC).", "r²SCAN+rVV10 single point of a molecule in our DFT code, with a search for lower electronic states, 2 runs (2 to 5 atoms): 14 to 16 s each on 8 vCPUs (AMD EPYC).", "r²SCAN+rVV10 search for saddles and their ends in our DFT code, with the learned potential PET-MAD choosing the steps (89 atoms): 699 s on 16 vCPUs (AMD EPYC).", "search for the lowest product with the learned potential PET-MAD and D3(BJ) (89 atoms): 102 s on 16 vCPUs (AMD EPYC).", "rev-vdW-DF2 single point in our DFT code, with a search for lower electronic states, 2 runs (84 to 87 atoms): 33 to 91 s each on 16 vCPUs (AMD EPYC, AMD EPYC 9755).", "RPBE single point in our DFT code, with a search for lower electronic states, 2 runs (84 to 87 atoms): 25 to 59 s each on 16 vCPUs (AMD EPYC, Intel Xeon).", "HSE06-D3(BJ) single point in our DFT code, with a search for lower electronic states (87 atoms): 21 s on one H100.", "ωB97M-V single point in our DFT code, with a search for lower electronic states (87 atoms): 39 s on one H100.", "rev-vdW-DF2 single point of a molecule in our DFT code, with a search for lower electronic states, 2 runs (2 to 5 atoms): 9 to 15 s each on 8 vCPUs (AMD EPYC).", "RPBE single point of a molecule in our DFT code, with a search for lower electronic states, 2 runs (2 to 5 atoms): 5 to 8 s each on 8 vCPUs (AMD EPYC).", "HSE06-D3(BJ) single point of a molecule in our DFT code, with a search for lower electronic states, 2 runs (2 to 5 atoms): 10 to 21 s each on 8 vCPUs (AMD EPYC).", "HSE06-D3(BJ) single point in our DFT code, with a search for lower electronic states (84 atoms): 15 s on one H200.", "rev-vdW-DF2 single points on 4 structures in our DFT code, with a search for lower electronic states (89 atoms): 196 s on 16 vCPUs (AMD EPYC).", "RPBE single points on 4 structures in our DFT code, with a search for lower electronic states (89 atoms): 178 s on 16 vCPUs (AMD EPYC).", "HSE06-D3(BJ) single points on 4 structures in our DFT code, with a search for lower electronic states (89 atoms): 51 s on one H200.", "r²SCAN+rVV10 force constants by finite differences in our DFT code, 5 runs (84 to 89 atoms): 230 to 746 s each on 16 vCPUs (AMD EPYC).", "r²SCAN+rVV10 force constants by finite differences in our DFT code, 2 runs (2 to 5 atoms): 19 to 138 s each on 8 vCPUs (AMD EPYC).", "single points of a molecule or a capped cluster in HSE06-D3(BJ), ωB97M-V, r²SCAN+rVV10, in a triple-zeta basis, in our DFT code, 7 runs (2 to 19 atoms): 4 to 27 s each on 8 vCPUs (AMD EPYC).", "CCSD(T) of a molecule or a capped cluster in a triple-zeta basis, with MP2 in a quadruple-zeta one, in our DFT code, 2 runs (2 to 14 atoms): 4 to 33 s each on 8 vCPUs (AMD EPYC).", "CCSD(T) of a molecule or a capped cluster in a triple-zeta basis, with MP2 in a quadruple-zeta one, in our DFT code, 2 runs (5 to 17 atoms): 30 to 107 s each on 16 vCPUs (AMD EPYC).", "CCSD(T) of a molecule or a capped cluster in a triple-zeta basis, with MP2 in a quadruple-zeta one, in our DFT code, 3 runs (19 atoms): 47 to 63 s each on 32 vCPUs (AMD EPYC)."]}